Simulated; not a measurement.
{"formula": "Cr2IrC", "space_group": "P6_3/mmc", "property": "Bader charges", "method": {"name": "r²SCAN, with Bader's analysis of the density", "program": "our DFT code", "known_error": "In our tests on over 100 crystals, our DFT code's and VASP's mean charges of an element differed by 0.01 e in the median, and by about 0.3 e at most, in perchlorates, where our DFT code's match a calculation with all the electrons."}, "notes": ["A Bader charge is not an oxidation state: in a salt it's usually smaller, and in an alloy it also counts how the atoms share the space.", "Our own script averages the atoms' charges, and gives any maximum of the density on a bond between two like atoms of a non-metal or metalloid to those atoms.", "Electrons between the atoms, as in an electride, count as an atom's unless the density has a maximum there.", "The values leave out spin–orbit coupling.", "The remaining notes are on the crystal's structure and ground state.", "r²SCAN puts the magnetic metals Cr, Fe and Co too low in energy beside many of their compounds, so one that has been made can seem unstable, most of all where that element is among its competing phases.", "r²SCAN can give a metal moments that are too large, or that the real one lacks, and can choose the wrong order."], "caution": "The crystal's structure or ground state is in some doubt; see the notes after the results.", "values": {"mean_charges_e": {"Cr": 1.14, "Ir": -0.8, "C": -1.49}, "mean_basin_volumes_Å3": {"Cr": 8.6, "Ir": 17.9, "C": 9.2}}, "structure": {"cell": {"a": 2.791, "c": 13.106}, "sites": [["Cr", "4f", "1/3", "2/3", 0.588], ["Ir", "2c", "1/3", "2/3", 0.25], ["C", "2a", 0, 0, 0]], "relaxed_in": "r²SCAN", "starting_structure": "a calculated one, made by putting other elements into a structure from the Materials Project or the Crystallography Open Database and relaxing it with the learned potential PET-OMat"}, "ground_state": {"method": "r²SCAN", "program": "our DFT code", "energy_above_hull_meV_per_atom": 63, "magnetic_order": "antiferromagnetic"}, "notes_on_the_results": {"notes": ["The remaining notes are on the crystal's structure and ground state.", "In its magnetic order, a distortion shifts atoms by up to 0.04 Å, which is averaged out in the structure that is given."]}, "run_times": {"this_property": ["Our DFT code, r²SCAN single point with Bader charges (16 atoms, 504 k-points, spin-polarised): 35 s on 16 vCPUs (AMD EPYC)."]}}